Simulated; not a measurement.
{"formula": "TlCo2Se2", "space_group": "I4/mmm", "property": "effective masses", "method": {"name": "r²SCAN without spin–orbit coupling or phonons, as the bare bands' conductivity masses, averaged over each edge's carriers at 300 K", "program": "The DFT code and BoltzTraP2 26.3.1", "known_error": "We have no test on magnets, whose masses depend strongly on the functional."}, "notes": ["A carrier's mass is the harmonic mean over directions.", "The distance to the next band is the least at one k-point, among the states within 0.1 eV of the edge.", "The masses are averaged over magnetic domains.", "The moments are held in their order, which a real crystal may have lost at 300 K. Another order, even of nearly the same energy, can halve or double a heavy mass.", "The magnetic cell is 4 times as large as the crystal's primitive cell. That folds the bands, so the next band can be the same one, brought from another wavevector.", "The remaining notes are on the crystal's structure and ground state.", "r²SCAN's large moments can open a gap in a chalcogenide or pnictide of Fe, Co or Ni that is really a metal, as FeSe is, though a real gap may also be over twice as wide.", "r²SCAN can choose the wrong magnetic order, or give one to a crystal that really has none.", "r²SCAN puts the magnetic metals Cr, Fe and Co too low in energy beside many of their compounds, so this crystal's energy above the hull may be too high."], "caution": "Some of these results are doubtful; see the notes after them.", "values": {"electron_mass_mₑ": 1.1, "electron_masses_by_direction_mₑ": {"in the ab plane": 1.6, "along c": 0.66}, "electron_density_of_states_mass_mₑ": 2.1, "effective_density_of_conduction_states_at_300_K_per_cm3": 7.8e+19, "distance_to_the_next_conduction_band_of_its_spin_eV": 0.1, "hole_mass_mₑ": 1.3, "hole_masses_by_direction_mₑ": {"in the ab plane": 1.0, "along c": 3.6}, "hole_density_of_states_mass_mₑ": 2.0, "effective_density_of_valence_states_at_300_K_per_cm3": 6.9e+19, "distance_to_the_next_valence_band_of_its_spin_eV": 0.14}, "structure": {"cell": {"a": 3.776, "c": 14.705}, "sites": [["Tl", "2a", 0, 0, 0], ["Co", "4d", 0, 0.5, 0.25], ["Se", "4e", 0, 0, 0.3539]], "relaxed_in": "r²SCAN", "starting_structure": "a measured one from the Crystallography Open Database"}, "ground_state": {"method": "r²SCAN", "program": "dft", "energy_above_hull_meV_per_atom": 46, "magnetic_order": "antiferromagnetic"}, "notes_on_the_results": {"notes": ["Spin–orbit coupling, which is left out, takes much of r²SCAN's gap, so the real masses may be far from these, and even several times lighter.", "The gap of these bands, 0.11 eV, is well under HSE06's, 0.86, but HSE06 can overstate the gaps of such compounds, so either may be the nearer.", "The real crystal may be a metal, without these band edges.", "The remaining notes are on the crystal's structure and ground state.", "Its volume ends 6% larger and its cell's c ends 9% longer than in the measured structure from which it began, which is beyond the usual error.", "In its magnetic order, a distortion shifts atoms by up to 0.08 Å, which is averaged out in the structure that is given."]}, "run_times": {"this_property": ["r²SCAN single point with band energies, 6 runs (20 atoms, 288 k-points, spin-polarised): from 45 s (bands at 34 k-points) to 2.7 min (bands at 320 k-points) on 16 vCPUs (AMD EPYC), summing to 10 min.", "BoltzTraP2, band interpolation and Boltzmann transport (20 atoms, 16 bands, 532 irreducible k-points): 16 s on 4 vCPUs (Intel Xeon).", "Together these used 2.7 vCPU-hours."]}}